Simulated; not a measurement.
{"formula": "C6H18Cl4N2Pd", "space_group": "P-1", "property": "refractive index and optical absorption", "method": {"name": "r²SCAN+rVV10 by independent particles, moved to HSE06's gap, without excitons, local fields, phonons or spin–orbit coupling", "program": "dft", "known_error": "In our tests on three crystals of molecules or rare-gas atoms the refractive index was 6 to 9% too high, partly because their relaxed cells are denser than the measured ones."}, "notes": ["If this gap lies between the filled and the empty d levels of Pd, excitations within that shell can absorb light far below it.", "The onsets rest on HSE06's gap, which is too narrow in such crystals, and leave out excitons, which lower a real edge and so take back much of that error, or reverse it. In our two tests, that gap lay 0.3 and 0.4 eV above the measured edge of absorption.", "Coordinates of k are in the reciprocal axes of the conventional cell."], "caution": "The crystal's structure or ground state is in some doubt; see the notes after the results.", "structure": {"cell": {"a": 7.028, "b": 8.045, "c": 11.647, "alpha": 69.62, "beta": 86.24, "gamma": 89.11}, "sites": [["N", "2i", 0.0161, 0.5512, 0.8102], ["N", "2i", 0.4818, 0.8682, 0.1676], ["H", "2i", 0.0619, 0.415, 0.1229], ["H", "2i", 0.0424, 0.5627, 0.1943], ["H", "2i", 0.1026, 0.8072, 0.7038], ["H", "2i", 0.1191, 0.557, 0.3784], ["H", "2i", 0.1301, 0.2513, 0.3196], ["H", "2i", 0.1527, 0.5211, 0.8371], ["H", "2i", 0.1381, 0.7691, 0.5081], ["H", "2i", 0.1587, 0.3658, 0.505], ["H", "2i", 0.2252, 0.5721, 0.6115], ["H", "2i", 0.3074, 0.0694, 0.5321], ["H", "2i", 0.3287, 0.2143, 0.694], ["H", "2i", 0.313, 0.9847, 0.3454], ["H", "2i", 0.3392, 0.8953, 0.156], ["H", "2i", 0.4378, 0.0207, 0.8829], ["H", "2i", 0.4844, 0.2332, 0.8645], ["H", "2i", 0.4372, 0.6962, 0.3488], ["H", "2i", 0.4694, 0.9094, 0.7183], ["H", "2i", 0.4908, 0.7987, 0.5352], ["Pd", "1a", 0, 0, 0], ["Pd", "1e", 0.5, 0.5, 0], ["C", "2i", 0.017, 0.7035, 0.6913], ["C", "2i", 0.0472, 0.4556, 0.4576], ["C", "2i", 0.0949, 0.6489, 0.585], ["C", "2i", 0.4641, 0.069, 0.5271], ["C", "2i", 0.4801, 0.1835, 0.7005], ["C", "2i", 0.4679, 0.9664, 0.3454], ["Cl", "2i", 0.0213, 0.8529, 0.2104], ["Cl", "2i", 0.2208, 0.8055, 0.9596], ["Cl", "2i", 0.2699, 0.2807, 0.0335], ["Cl", "2i", 0.4922, 0.4514, 0.2101]], "relaxed_in": "r²SCAN+rVV10", "starting_structure": "a measured one from the Crystallography Open Database"}, "values": {"refractive_index_at_long_wavelengths": 1.83, "electronic_permittivity": 3.34, "refractive_index_at_589_nm": 1.96, "refractive_index_at_589_nm_by_polarisation": {"nearly perpendicular to the ab plane": 1.79, "at 27° from a": 1.98, "at 27° from b": 2.09}, "birefringence_at_long_wavelengths": 0.134, "birefringence_at_589_nm": 0.296, "abbe_number": 4.6, "onset_of_direct_absorption_at_1_per_μm_eV": 2.87, "onset_above_band_gap_eV": 0.03, "onset_of_direct_absorption_at_10_per_μm_eV": 2.87, "direct_absorption_at_589_nm_per_μm": 0, "efficiency_of_an_ideal_solar_cell_0.5_μm_thick_by_direct_absorption_percent": 6.0}, "ground_state": {"method": "r²SCAN+rVV10", "program": "dft", "energy_above_hull_meV_per_atom": 46, "magnetic_order": "none"}, "notes_on_the_results": {"notes": ["Every transition is moved up by 1.26 eV, which makes the least direct gap 2.87 eV, as in HSE06. The band gap in HSE06 is 2.84 eV, and without phonons nothing is absorbed between the two.", "The transition across r²SCAN+rVV10's least direct gap, at a point near k = (−0.27, 0.2, 0.2), is allowed: its Kane energy 2|p|²/m is 1.05 eV, as a mean over polarisations.", "Some polarisation reaches 1 per μm at 2.87 eV, and at 3.46 eV all of them do, a spread of 0.59 eV. The first polarisation lies at 42° from b and the last nearly perpendicular to the ab plane, 87° apart.", "Up to 10 eV, the mean ε₂, smoothed by 0.1 eV, has peaks of 4.8 at 3.0 eV, 1.7 at 4.9 eV and 1.8 at 6.0 eV.", "Sunlight (AM1.5G) offers 2.8 mA/cm² above the band gap of 2.84 eV, of which a film 500 nm thick on a mirror, with no reflection at its front, absorbs 2.6. With only the radiative loss of a perfect absorber with that gap, a film's efficiency would be 6.0%.", "The remaining notes are on the crystal's structure and ground state.", "Its volume ends 5% smaller than in the measured structure from which it began. The calculation leaves out thermal and zero-point expansion.", "In our tests on crystals of molecules, so narrow a gap in r²SCAN+rVV10 was typically 25 to 40% narrower than HSE06's."]}, "run_times": {"this_property": ["HSE06 single point with band energies (62 atoms, 18 k-points, bands at 10 k-points): 47 s on 32 vCPUs (Intel Xeon).", "r²SCAN+rVV10 single point with independent-particle optics (62 atoms, 36 k-points, 258 bands, k·p interpolation between the k-points): 93 s on 16 vCPUs (Intel Xeon).", "r²SCAN+rVV10 single point with independent-particle optics (62 atoms, 36 k-points, 1 k-point for the optics, 90 empty bands): 60 s on 16 vCPUs (Intel Xeon).", "Together these used 66 vCPU-minutes."]}}